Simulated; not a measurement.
{"material": "amorphous Ge₃₀S₅₀Te₂₀", "nominal_atomic_percent": {"Ge": 30.0, "S": 50.0, "Te": 20.0}, "how_its_cells_were_made": "A learned potential (a NEP) cooled 6 melts of about 100 atoms (starting temperature 1200 K) at 0.7 K/ps, under 0.3 GPa, and another, PET-MAD, annealed them. VASP, in r²SCAN+rVV10 without spin, then relaxed each glass's atoms and volume at 0 K. The melts were cooled under a load, which was chosen to bring six trial glasses near their measured densities. So fast a quench leaves more disorder than a real glass has, and the composition may really crystallise or unmix.", "cell": "Number 3 of 6. One cell's values scatter about the glass's.", "atoms_in_the_cell": {"Ge": 30, "S": 50, "Te": 20}, "structure": {"method": "A learned potential's quench, last relaxed in r²SCAN+rVV10 by our DFT code.", "cubic_cell_side_angstrom": 14.383, "positions_angstrom": {"Ge": [[6.72, 4.32, 12.69], [11.05, 6.1, 6.47], [10.39, 5.75, 9.8], [8.26, 7.57, 7.84], [4.97, 14.07, 7.36], [1.95, 8.29, 8.58], [12.28, 0.41, 10.1], [5.99, 11.24, 12.37], [8.54, 12.23, 0.16], [4.67, 11.51, 4.55], [6.9, 3.01, 3.28], [7.37, 0.56, 10.29], [11.25, 12.63, 12.63], [3.73, 8.51, 11.84], [13.73, 11.05, 0.73], [6.47, 12.73, 2.75], [2.05, 10.43, 14.1], [13.13, 13.48, 3.35], [7.04, 5.54, 10.12], [12.15, 3.29, 12.2], [3.49, 8.72, 6.07], [4.71, 2.47, 5.04], [9.96, 9.22, 5.32], [4.32, 8.09, 0.94], [1.12, 1.72, 10.49], [3.78, 0.46, 10.51], [9.35, 3.39, 0.36], [4.69, 6.04, 4.16], [6.86, 5.88, 1.12], [9.74, 12.54, 3.53]], "S": [[7.57, 6.31, 12.15], [3.36, 6.72, 2.51], [2.47, 10.38, 11.92], [3.69, 4.47, 5.42], [2.88, 10.18, 4.5], [4.37, 13.3, 3.29], [3.27, 7.19, 13.61], [13.05, 13.75, 11.93], [11.06, 14.23, 2.95], [8.75, 4.28, 9.44], [6.24, 6.93, 8.6], [2.99, 2.28, 9.44], [4.88, 2.28, 2.79], [1.9, 7.26, 6.54], [5.42, 7.75, 5.39], [11.94, 10.8, 13.71], [6.38, 10.59, 3.41], [5.65, 12.09, 6.48], [6.54, 8.05, 0.97], [9.0, 5.62, 0.68], [5.52, 0.68, 11.78], [12.05, 5.39, 8.38], [1.93, 0.01, 11.69], [10.65, 11.39, 5.24], [3.51, 0.93, 6.1], [8.73, 2.36, 2.32], [9.8, 13.9, 13.72], [8.13, 2.64, 13.01], [14.05, 1.07, 8.92], [11.71, 8.25, 6.36], [9.38, 11.1, 1.88], [6.91, 2.62, 5.46], [5.79, 9.1, 11.42], [7.94, 13.74, 4.09], [8.18, 10.57, 13.15], [5.46, 4.48, 0.17], [1.02, 12.39, 0.06], [3.97, 13.11, 9.11], [13.26, 11.28, 2.9], [3.93, 10.3, 0.95], [6.8, 5.39, 3.39], [8.21, 9.51, 6.78], [8.83, 5.95, 6.44], [5.56, 4.01, 10.81], [6.53, 1.03, 8.13], [3.56, 9.78, 8.03], [0.43, 9.1, 0.48], [9.61, 7.84, 9.6], [10.95, 2.1, 10.7], [6.66, 13.33, 0.64]], "Te": [[11.27, 5.72, 12.22], [0.26, 3.81, 11.69], [11.09, 13.17, 8.43], [14.21, 4.41, 5.4], [11.7, 8.09, 1.65], [14.0, 9.26, 9.17], [0.54, 11.81, 9.19], [2.9, 6.62, 10.28], [7.22, 12.19, 9.96], [0.21, 6.7, 3.94], [11.95, 2.57, 0.32], [11.58, 4.24, 4.78], [13.32, 14.09, 5.91], [13.57, 5.79, 1.6], [1.68, 4.04, 1.36], [9.5, 7.77, 3.22], [0.35, 1.1, 2.92], [0.63, 1.8, 0.24], [9.94, 11.57, 10.45], [0.92, 12.25, 6.54]]}}, "density": {"method": "The volume that VASP's r²SCAN+rVV10 gave after the learned potential's quench.", "known_error": "It was about 4% under the measured density in 32 chalcogenide glasses and films.", "g_per_cm3": 3.54}, "thermal_conductivity": {"method": "Calculated by the harmonic theory of Allen and Feldman, in r²SCAN+rVV10 without spin, by our plane-wave PAW DFT code. That relaxed the cell's atoms again at its volume, to 0.003 eV/Å, and found its force constants by perturbation theory, at 300 eV and Γ. They were interpolated to 4×4×4 wavevectors. The long-ranged forces of the Born charges are left out in this cell, where the filled and empty levels at that k-point, which may be a defect's, lie within 0.5 eV, and the levels there are smeared by 0.05 eV. A mode's diffusivity sums its couplings to the others by the heat flux, and we gave that sum's delta function a Gaussian's standard deviation of 0.53 meV, which is four spacings of the lower half of the modes. The modes have Bose–Einstein statistics, and the structure is frozen at every temperature. Anharmonicity, the long free paths of sound waves, any electrons' heat and a film's interfaces are left out.", "known_error": "It usually reads low, and it failed its check on changes. For about 35 chalcogenide glasses and films at room temperature, it gave a median of about 0.75 of the measured value, and 0.6 to 1.15 for eight in ten. Most bulk selenides read about 0.7, as did Ge₂Sb₂Te₅, the best-measured film, while one laboratory's films and two Te-rich glasses mostly read high. It followed the changes among bulk Ge–Ga–Se glasses, but among like tellurides it did worse than assuming none. Other temperatures are unchecked, and many such glasses soften or crystallise below 600 K.", "at_300_k_w_per_m_k": 0.166, "along_x_y_and_z_at_300_k_w_per_m_k": [0.161, 0.133, 0.204], "by_temperature_w_per_m_k": {"100 K": 0.141, "150 K": 0.154, "200 K": 0.16, "250 K": 0.164, "300 K": 0.166, "400 K": 0.168, "500 K": 0.17, "600 K": 0.17}}, "run_times": ["r²SCAN+rVV10 relaxation, perturbation theory and Allen–Feldman sums in our DFT code (100 atoms): 681 s on 16 vCPUs (AMD EPYC)."]}